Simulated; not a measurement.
{"formula": "Sr7Mn4O15", "space_group": "P2_1/c", "property": "electronic permittivity and Born charges", "method": {"name": "HSE06 perturbation theory, with the ions held, on the structure from r²SCAN+U (U = 1.7 eV on Mn), in its magnetic order", "program": "dft", "known_error": "In our tests of HSE06 on 15 magnetic insulators, beside four in which it gave no value or didn't finish, the electronic permittivity was typically 6% from the measured one, and no crystal's mean error was much over 10%, except in two compounds of Eu, whose values were 20 and 51% too high."}, "notes": ["The indices and the reflectance, at normal incidence, hold well below the gap and above the vibrations, and the polarisability is by Clausius and Mossotti's relation. A single permittivity is a mean over directions, and the single index and the reflectance follow from the mean electronic permittivity. The principal indices are listed lowest first, and the birefringence is their spread.", "Tensors have x along a and y in the plane of a and b, and a Born tensor is that of the atom at its site's listed position, with a row for each direction of the field. An element's sites are numbered in the structure's order.", "The structure's stability wasn't tested in HSE06.", "The remaining notes are on the crystal's structure and ground state.", "In our tests on oxides, the gap in r²SCAN with a U missed measured ones by 0.5 eV on average, and was about as often too wide as too narrow.", "r²SCAN+U can choose the wrong magnetic order, or give one to a crystal that really has none."], "structure": {"cell": {"a": 6.821, "b": 9.629, "c": 10.378, "beta": 91.85}, "sites": [["Sr", "2a", 0, 0, 0], ["Sr", "4e", 0.1493, 0.1497, 0.303], ["Sr", "4e", 0.3223, 0.0026, 0.6677], ["Sr", "4e", 0.4982, 0.6859, 0.4655], ["Mn", "4e", 0.0758, 0.666, 0.9259], ["Mn", "4e", 0.2784, 0.6693, 0.7212], ["O", "2c", 0, 0, 0.5], ["O", "4e", 0.007, 0.6008, 0.7537], ["O", "4e", 0.1629, 0.245, 0.5479], ["O", "4e", 0.1784, 0.6754, 0.3377], ["O", "4e", 0.1831, 0.7246, 0.083], ["O", "4e", 0.3372, 0.5818, 0.8842], ["O", "4e", 0.3396, 0.5185, 0.6237], ["O", "4e", 0.476, 0.2473, 0.7879]], "relaxed_in": "r²SCAN+U (U = 1.7 eV on Mn)", "starting_structure": "a calculated one from the Materials Project"}, "values": {"electronic_permittivity": 4.4, "refractive_index": 2.1, "principal_refractive_indices": [2.05, 2.05, 2.189], "birefringence": 0.14, "reflectance_below_the_gap": 0.126, "electronic_polarisability_Å3_per_formula_unit": 43.2, "electronic_permittivity_tensor": [[4.34, 0, -0.25], [0, 4.2, 0], [-0.25, 0, 4.66]], "born_charges_e": [{"site": "Sr1", "mean": 2.74, "tensor": [[2.02, -0.53, 0.36], [-0.6, 3.19, 0.06], [0.52, 0.07, 3.0]]}, {"site": "Sr2", "mean": 2.52, "tensor": [[2.62, -0.15, -0.17], [-0.18, 2.63, -0.27], [-0.15, -0.28, 2.3]]}, {"site": "Sr3", "mean": 2.69, "tensor": [[3.08, 0.32, 0.25], [0.3, 2.84, 0], [0.3, 0.01, 2.16]]}, {"site": "Sr4", "mean": 2.61, "tensor": [[3.04, -0.27, -0.24], [-0.34, 2.15, -0.1], [-0.33, -0.09, 2.63]]}, {"site": "Mn1", "mean": 4.34, "tensor": [[3.75, 0.41, -0.64], [0.58, 4.01, -0.02], [-0.65, -0.22, 5.25]]}, {"site": "Mn2", "mean": 3.91, "tensor": [[3.57, -0.14, -0.46], [-0.03, 3.26, -0.49], [-0.58, -0.65, 4.89]]}, {"site": "O1", "mean": -2.68, "tensor": [[-1.53, 1.35, 0.66], [1.16, -4.2, -1.43], [0.61, -1.53, -2.31]]}, {"site": "O2", "mean": -2.26, "tensor": [[-2.34, -0.41, 0.13], [-0.56, -1.76, -0.25], [0.19, -0.29, -2.68]]}, {"site": "O3", "mean": -2.23, "tensor": [[-3.15, -0.6, 0.31], [-0.65, -1.89, 0.08], [0.28, 0.01, -1.65]]}, {"site": "O4", "mean": -2.28, "tensor": [[-1.8, 0.06, 0.42], [0.13, -2.67, -0.18], [0.63, -0.2, -2.38]]}, {"site": "O5", "mean": -2.61, "tensor": [[-1.53, -0.5, -0.74], [-0.68, -1.92, -1.41], [-1.07, -1.5, -4.37]]}, {"site": "O6", "mean": -2.27, "tensor": [[-2.49, 0.5, 0.1], [0.45, -1.75, 0.39], [0.2, 0.35, -2.58]]}, {"site": "O7", "mean": -2.2, "tensor": [[-1.71, 0.46, 0.38], [0.45, -2.68, -0.74], [0.42, -0.73, -2.21]]}, {"site": "O8", "mean": -2.23, "tensor": [[-3.28, 0.75, 0.14], [0.71, -1.72, -0.16], [0.19, -0.18, -1.71]]}]}, "ground_state": {"method": "r²SCAN+U", "program": "dft", "energy_above_hull_meV_per_atom": 0, "magnetic_order": "antiferromagnetic"}, "run_times": {"this_property": ["HSE06 single point (52 atoms, 12 k-points, spin-polarised): 2.6 min on 16 vCPUs (AMD EPYC).", "HSE06 DFPT permittivity and Born charges with their ground state (52 atoms, 12 k-points, further k-points of its own for the field's response, spin-polarised): 45 min on 32 vCPUs (Intel Xeon).", "Together these used 25 vCPU-hours."]}}